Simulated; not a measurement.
{"formula": "Cu6GeNbS8", "space_group": "P6_3mc", "property": "lattice thermal conductivity", "of": {"temperature_K": 600}, "method": {"name": "the phonons' Boltzmann equation with three-phonon, four-phonon and isotope scattering but none by electrons, and wave-like tunnelling between branches, on forces from r²SCAN", "program": "The DFT code, phono3py 4.13 and FourPhonon 1.3, with our own scripts for the force constants", "known_error": "In our test on six metals, against the lattice's part in published calculations that have the electrons' scattering, three came within 15% and three were about 2 to 4 times too high, and four carbides and nitrides that we checked for their high values were 4 to 9 times too high."}, "notes": ["The crystal is taken as perfectly ordered, and any mixing of its elements on one kind of site, as in a solid solution, would usually lower the conductivity, and greatly if their masses differ widely.", "The conductivity is a mean over directions, for the perfect lattice as it is at 0 K, whether or not that survives to this temperature.", "The force constants were fitted to the forces in 46 randomly displaced supercells, without the long-range forces of Born charges, which need a gap.", "In r²SCAN the crystal has no gap, or one of under 0.1 eV. Heat that electrons carry, which is most of a good metal's, is left out, and so is their scattering of phonons. In our test, InAs, InSb and black phosphorus, whose calculated gaps are under 0.1 eV, came within 13% of their measured conductivities. Cu, TiC and θ-TaN came within 15% of the lattice's part in published calculations that have that scattering, but W was 4 times as high. Al was about 2 to 3.5 times as high as published even without it. TiN, HfN, TaC and NbC, which were checked for their high values, were 4 to 9 times as high as published lattice parts.", "The strongest bonds set the cubic forces' share, which says little of a loosely held atom.", "The carriers' medians are weighted by the heat that each mode carries, and that of the free path needn't be the product of the other two. These medians follow whichever modes still carry the heat, so more scattering can raise them.", "Branches are counted from the lowest at each wavevector.", "The phonons' mesh has 147 wavevectors, and a listed mode's share of the heat is that of all its equivalent wavevectors together. The modes nearest Γ also stand for the longer waves that the mesh misses, so their shares, and those of the lowest frequencies, depend on the mesh. The four-phonon rates are sampled at random, so the lifetime and share of a mode that is scattered mostly that way can be far off.", "Tunnelling between branches is in the conductivity, and is left out of the shares of the heat and of the medians.", "An element's sites are numbered in the order in which the structure lists them.", "The heat capacity and the diffusivity too are the vibrations' alone.", "The supercells' electrons are smeared by 0.2 eV, which weakens any anomaly that comes from the Fermi surface.", "Wavevectors q are in the reciprocal axes of the conventional cell."], "caution": "Some of these results are doubtful; see the notes after them.", "values": {"conductivity_W_per_m_K": 2.2, "conductivity_by_axis_W_per_m_K": {"a": 2.4, "b": 2.4, "c": 1.8}, "isotopically_pure_conductivity_W_per_m_K": 2.2, "conductivity_in_100_nm_grains_W_per_m_K": 1.4, "conductivity_by_axis_within_one_100_nm_grain_W_per_m_K": {"a": 1.4, "b": 1.4, "c": 1.3}, "frequency_below_which_heat_is_carried_in_100_nm_grains_cm-1": {"50%": 37, "90%": 61}, "percent_of_heat_by_the_lowest_three_branches_in_100_nm_grains": 72, "lattice_thermal_diffusivity_mm2_per_s": 1.0, "isochoric_heat_capacity_MJ_per_m3_K": 2.13, "heat_carriers": {"median_free_path_nm": 47, "median_speed_km_per_s": 2.2, "median_lifetime_ps": 23, "percent_of_heat_capacity_that_carries_half_the_heat": 0.44}, "frequency_below_which_heat_is_carried_cm-1": {"50%": 33, "90%": 52}, "percent_of_heat_by_frequency_cm-1": {"0 to 20": 21, "20 to 30": 20, "30 to 40": 26, "40 to 50": 16, "50 to 60": 11, "60 to 70": 2, "over 70": 4}, "percent_of_heat_by_branch": {"1": 33, "2": 31, "3": 16, "4": 6, "5": 9, "6": 1, "7 to 96": 5}, "modes_that_carry_the_most_heat": [{"branch": 3, "at": "q = (1/7, 0, 0)", "equivalent_wavevectors": 6, "frequency_cm-1": 34, "speed_km_per_s": 4.3, "lifetime_ps": 29, "percent_of_heat": 12.1}, {"branch": 2, "at": "q = (1/7, 0, 0)", "equivalent_wavevectors": 6, "frequency_cm-1": 17, "speed_km_per_s": 2.3, "lifetime_ps": 82, "percent_of_heat": 9.5}, {"branch": 1, "at": "q = (1/7, 0, 0)", "equivalent_wavevectors": 6, "frequency_cm-1": 17, "speed_km_per_s": 2.2, "lifetime_ps": 86, "percent_of_heat": 9.2}, {"branch": 2, "at": "q = (1/7, 0, 1/3)", "equivalent_wavevectors": 12, "frequency_cm-1": 30, "speed_km_per_s": 2.4, "lifetime_ps": 29, "percent_of_heat": 8.3}, {"branch": 1, "at": "q = (1/7, 0, 1/3)", "equivalent_wavevectors": 12, "frequency_cm-1": 26, "speed_km_per_s": 2.1, "lifetime_ps": 35, "percent_of_heat": 7.5}, {"branch": 5, "at": "q = (1/7, 0, 1/3)", "equivalent_wavevectors": 12, "frequency_cm-1": 52, "speed_km_per_s": 3.7, "lifetime_ps": 8.2, "percent_of_heat": 5.4}, {"branch": 1, "at": "q = (1/7, 1/7, 1/3)", "equivalent_wavevectors": 12, "frequency_cm-1": 35, "speed_km_per_s": 2.1, "lifetime_ps": 23, "percent_of_heat": 3.6}, {"branch": 2, "at": "q = (1/7, 1/7, 1/3)", "equivalent_wavevectors": 12, "frequency_cm-1": 38, "speed_km_per_s": 2.0, "lifetime_ps": 19, "percent_of_heat": 2.8}], "heat_capacity_weighted_anharmonic_linewidth_percent_of_frequency": 7.7, "that_linewidth_without_four_phonon_scattering_percent": 4.3, "cubic_forces_at_classical_thermal_displacements_percent_of_harmonic": 29, "four_phonon_percent_of_heat_carrying_phonons_scattering": 21, "tunnelling_percent_of_conductivity": 9}, "structure": {"cell": {"a": 7.506, "c": 12.412}, "sites": [["Cu", "6c", 0.1598, 0.8402, 0], ["Cu", "6c", 0.4954, 0.5046, 0.2459], ["Ge", "2a", 0, 0, 0.2468], ["Nb", "2b", "1/3", "2/3", 0.8743], ["S", "2a", 0, 0, 0.4285], ["S", "2b", "1/3", "2/3", 0.6882], ["S", "6c", 0.1645, 0.8355, 0.183], ["S", "6c", 0.5008, 0.4992, 0.9356]], "relaxed_in": "r²SCAN", "starting_structure": "a guess, made by putting other elements into another crystal's structure, and relaxing or resizing it with learned potentials"}, "ground_state": {"method": "r²SCAN", "program": "dft", "energy_above_hull_meV_per_atom": 21, "magnetic_order": "none"}, "notes_on_the_results": {"notes": ["Its phonons live so long that scattering by electrons, which is left out, may well dominate. So the conductivity may be several times too high, and fall too fast with temperature.", "The conductivity would be 26% higher without four-phonon scattering, and unchanged in the relaxation-time approximation.", "Our own correction for the longest sound waves, which phono3py's mesh samples poorly, gives 20% of the conductivity.", "The grains' walls are taken to scatter every phonon. The conductivity in grains includes 0.20 W/(m K) of tunnelling, which was calculated again with the walls' scattering added to the modes' widths. The values by axis within one grain include tunnelling.", "Tunnelling isn't calculated again for the mean values without four-phonon scattering and with one isotope of each element, but is held at 0.20 W/(m K).", "By the fitted force constants, the lowest optical mode at Γ is 42 cm⁻¹, moving the atoms mostly perpendicular to c, with 53% of its kinetic energy on Cu (38% on Cu2 and 15% on Cu1), 28% on S (10% on S4) and 13% on Nb; and the lowest mode of the waves that double the cell, at A, is 28 cm⁻¹, moving the atoms mostly perpendicular to c, with 49% of its kinetic energy on Cu (27% on Cu2 and 23% on Cu1), 31% on S (12% on S4 and 11% on S3) and 12% on Nb. Under 40 cm⁻¹ the fit can be off by tens of cm⁻¹, and can hide a weak instability. A mode can be low because its atoms are heavy, so these shares needn't show which atom is held most loosely.", "At 600 K its phonons are strongly damped. Heat then also shifts their frequencies, which is left out, and can change the value by a third or more.", "A separate calculation of its harmonic spectrum, by frozen waves, found no imaginary mode at its own wavevectors.", "The remaining notes are on the crystal's structure and ground state.", "The ground state's Fermi level lies about 0.3 eV below a gap of about 1.0 eV, with 2 holes between them for every 32 atoms."]}, "run_times": {"this_property": ["Drawing of randomly displaced supercells: 4 s on 4 vCPUs (Intel Xeon).", "r²SCAN single point, 50 runs: from 18 s (96 atoms, 2×2×2 k-mesh) to 7.0 min (160 atoms, 18 k-points) on 16 vCPUs, summing to 2.0 h.", "phono3py and FourPhonon, phonon Boltzmann transport with three-phonon scattering and randomly sampled four-phonon processes, after a fit of force constants to given forces (32 atoms, 147 three-phonon q-points): 3.0 min on 16 vCPUs (Intel Xeon).", "Together these used 33 vCPU-hours."]}}